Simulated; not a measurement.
{"formula": "Mg2InTi3S8", "space_group": "R-3m", "property": "Bader charges", "method": {"name": "r²SCAN, with Bader's analysis of the density", "program": "our DFT code", "known_error": "In our tests on over 100 crystals, our DFT code's and VASP's mean charges of an element differed by 0.01 e in the median, and by about 0.3 e at most, in perchlorates, where our DFT code's match a calculation with all the electrons."}, "notes": ["Sites are numbered by element in the order of the structure's list, and are given only where an element's atoms differ by 0.05 e or more.", "A Bader charge is not an oxidation state: in a salt it's usually smaller, and in an alloy it also counts how the atoms share the space.", "Our own script averages the atoms' charges, and gives any maximum of the density on a bond between two like atoms of a non-metal or metalloid to those atoms.", "Electrons between the atoms, as in an electride, count as an atom's unless the density has a maximum there.", "The remaining notes are on the crystal's structure and ground state.", "r²SCAN can give a metal moments that are too large, or that the real one lacks, and can choose the wrong order."], "caution": "The crystal's structure or ground state is in some doubt; see the notes after the results.", "values": {"mean_charges_e": {"Mg": 1.68, "In": 1.43, "Ti": 1.76, "S": -1.26}, "charges_of_unlike_sites_e": {"S1": -1.29, "S2": -1.25}, "mean_basin_volumes_Å3": {"Mg": 6.5, "In": 15.1, "Ti": 9.9, "S": 28.9}}, "structure": {"cell": {"a": 7.337, "c": 18.586}, "sites": [["Mg", "6c", 0, 0, 0.373], ["In", "3a", 0, 0, 0], ["Ti", "9d", 0.5, 0, 0.5], ["S", "6c", 0, 0, 0.2407], ["S", "18h", 0.1577, 0.8423, 0.0907]], "relaxed_in": "r²SCAN", "starting_structure": "a calculated one from the Materials Project"}, "ground_state": {"method": "r²SCAN", "program": "our DFT code", "energy_above_hull_meV_per_atom": 70, "magnetic_order": "antiferromagnetic", "kind_of_order_is_decided_in_this_method": false}, "notes_on_the_results": {"notes": ["The remaining notes are on the crystal's structure and ground state.", "The magnetic order is undecided, since the lowest states are too close to rank with confidence.", "In its magnetic order, a distortion strains the crystal by up to 0.6% and shifts atoms by up to 0.06 Å, which is averaged out in the structure that is given.", "The ground state's bands, in r²SCAN, touch or overlap only slightly, and that functional can close a real gap."]}, "run_times": {"this_property": ["Our DFT code, r²SCAN single point with Bader charges (28 atoms, 200 k-points, spin-polarised): 2.3 min on 16 vCPUs (AMD EPYC)."]}}